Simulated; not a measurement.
{"formula": "SrMgF4", "space_group": "P2_1/c", "property": "effective masses", "method": {"name": "r²SCAN without spin–orbit coupling or phonons, as the bare bands' conductivity masses, averaged over each edge's carriers at 300 K", "program": "The DFT code and BoltzTraP2 26.3.1", "known_error": "We have no test on bands as narrow as its holes', whose masses depend strongly on the functional, and whose real carriers often hop as small polarons, while in our tests the electrons' masses of 12 semiconductors were 8% off HSE06's."}, "notes": ["A carrier's mass is the harmonic mean over directions.", "The distance to the next band is the least at one k-point, among the states within 0.1 eV of the edge.", "Values are capped at 50 mₑ. A heavier mass is only rough, and the interpolation's noise can make it far too light.", "The remaining notes are on the crystal's structure and ground state.", "The gap of a halide in r²SCAN is typically 25 to 35% too narrow, by our tests."], "caution": "The crystal's structure or ground state is in some doubt; see the notes after the results.", "values": {"electron_mass_mₑ": 0.53, "electron_masses_by_direction_mₑ": {"at 8° from a": 0.5, "along b": 0.53, "at 8° from the normal to the ab plane": 0.54}, "electron_density_of_states_mass_mₑ": 0.52, "effective_density_of_conduction_states_at_300_K_per_cm3": 9.5e+18, "conduction_bottom_at": "Γ", "distance_to_the_next_conduction_band_eV": 1.87, "hole_mass_mₑ": 4.5, "hole_masses_by_direction_mₑ": {"along c": 1.6, "along b": "over 50", "normal to the bc plane": "over 50"}, "hole_density_of_states_mass_mₑ": 14, "effective_density_of_valence_states_at_300_K_per_cm3": 1.3e+21, "valence_top_at": "Γ", "distance_to_the_next_valence_band_eV": 0.0}, "structure": {"cell": {"a": 5.396, "b": 5.519, "c": 5.418, "beta": 95.37}, "sites": [["Sr", "2a", 0, 0, 0], ["Mg", "2d", 0.5, 0, 0.5], ["F", "4e", 0.1837, 0.136, 0.3992], ["F", "4e", 0.3594, 0.7038, 0.2741]], "relaxed_in": "r²SCAN", "starting_structure": "a calculated one from the Alexandria database"}, "ground_state": {"method": "r²SCAN", "program": "dft", "energy_above_hull_meV_per_atom": 75, "magnetic_order": "none"}, "notes_on_the_results": {"notes": ["Holes, whose edge lies at Γ: 1.55 mₑ along c, 51 along b and 230 normal to the bc plane, with a harmonic mean of 4.47. Their density-of-states mass, with all bands and valleys, is 13.9 mₑ. At the edge's own wavevector, the next band lies 0.06 eV lower. Among the states within 0.1 eV of the edge, that vertical distance falls to zero.", "The remaining notes are on the crystal's structure and ground state.", "Another structure of this formula, a measured one (COD 2012071) in space group P2_1, lies 59 meV per atom below the crystal."]}, "run_times": {"this_property": ["r²SCAN single point with band energies (12 atoms, 60 k-points, bands at 102 k-points): 22 s on 4 vCPUs (Intel Xeon).", "r²SCAN single point with band energies, 4 runs (12 atoms, 60 k-points): from 8 s to 16 s (both of those: bands at 320 k-points) on 16 vCPUs (Intel Xeon), summing to 43 s.", "BoltzTraP2, band interpolation and Boltzmann transport (12 atoms, 8 bands, 561 irreducible k-points): 10 s on 4 vCPUs (AMD EPYC).", "Together these used 14 vCPU-minutes."]}}